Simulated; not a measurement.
{"formula": "TiNb14Cr", "space_group": "Cmmm", "property": "electric field gradients and quadrupole couplings", "method": {"name": "r²SCAN", "program": "dft", "known_error": "In our tests on 74 crystals, none a known magnet or with a U, 83 quadrupole couplings lay typically 10% from the measured ones, but small ones can be far off, and in four salts with nearly degenerate d orbitals Fe's Mössbauer splittings were mostly 1.6 to 3 times too large."}, "notes": ["The gradients are for atoms at rest. Vzz is the tensor's principal value of largest size. A coupling is the size of eQVzz/h, for the isotope's tabulated quadrupole moment Q (Stone, IAEA, INDC(NDS)-0833, 2021). A site's number counts its element's sites in the structure's order.", "The gradients are those of the magnetic state, whose order, uneven filling of the orbitals or slight distortion can give a site a gradient or an asymmetry that the structure's symmetry forbids. Where it makes a site's atoms differ, the largest is given. An NQR line leaves out the hyperfine field of that order, which would split it.", "The remaining notes are on the crystal's structure and ground state.", "r²SCAN puts the magnetic metals Cr, Fe and Co too low in energy beside many of their compounds, so one that has been made can seem unstable, most of all where that element is among its competing phases.", "r²SCAN can give a metal moments that are too large, or that the real one lacks, and can choose the wrong order."], "caution": "Some of these results are doubtful; see the notes after them.", "values": {"sites": {"Ti": {"Vzz_1e21_V_per_m2": 1.61, "asymmetry": 0.53, "isotope": "49Ti", "quadrupole_coupling_size_MHz": 9.59, "highest_NQR_line_MHz": 2.0}, "Nb1": {"Vzz_1e21_V_per_m2": -2.34, "asymmetry": 0.22, "Vzz_axis": "along c", "isotope": "93Nb", "quadrupole_coupling_size_MHz": 18.1, "highest_NQR_line_MHz": 3.0}, "Nb2": {"Vzz_1e21_V_per_m2": -1.99, "asymmetry": 0.65, "Vzz_axis": "along c", "isotope": "93Nb", "quadrupole_coupling_size_MHz": 15.4, "highest_NQR_line_MHz": 2.48}, "Nb3": {"Vzz_1e21_V_per_m2": -1.15, "asymmetry": 0.95, "Vzz_axis": "at 58° to its shortest bond (to Nb)", "isotope": "93Nb", "quadrupole_coupling_size_MHz": 8.88, "highest_NQR_line_MHz": 1.36}, "Nb4": {"Vzz_1e21_V_per_m2": 1.78, "asymmetry": 0.7, "Vzz_axis": "at 22° to its shortest bond (to Nb)", "isotope": "93Nb", "quadrupole_coupling_size_MHz": 13.8, "highest_NQR_line_MHz": 2.2}, "Nb5": {"Vzz_1e21_V_per_m2": 1.56, "asymmetry": 0.78, "Vzz_axis": "at 57° to its shortest bond (to Nb)", "isotope": "93Nb", "quadrupole_coupling_size_MHz": 12.1, "highest_NQR_line_MHz": 1.91}, "Nb6": {"Vzz_1e21_V_per_m2": 1.2, "asymmetry": 0.15, "Vzz_axis": "along its bonds to Nb and Ti", "isotope": "93Nb", "quadrupole_coupling_size_MHz": 9.26, "highest_NQR_line_MHz": 1.54}, "Cr": {"Vzz_1e21_V_per_m2": -0.4, "asymmetry": 0.56, "isotope": "53Cr", "quadrupole_coupling_size_MHz": 1.47, "highest_NQR_line_MHz": 0.772}}}, "structure": {"cell": {"a": 6.6, "b": 9.248, "c": 9.293}, "sites": [["Ti", "2a", 0, 0, 0], ["Nb", "2c", 0.5, 0, 0.5], ["Nb", "2d", 0, 0, 0.5], ["Nb", "4e", 0.25, 0.25, 0], ["Nb", "4f", 0.25, 0.25, 0.5], ["Nb", "8n", 0, 0.2491, 0.2439], ["Nb", "8o", 0.2514, 0, 0.2473], ["Cr", "2b", 0.5, 0, 0]], "relaxed_in": "r²SCAN", "starting_structure": "a guess, made by putting other elements into a known structure and scaling its cell"}, "ground_state": {"method": "r²SCAN", "program": "dft", "energy_above_hull_meV_per_atom": 41, "magnetic_order": "ferrimagnetic"}, "notes_on_the_results": {"notes": ["At Nb3, a coarser mesh of k-points changes the gradient by 8%.", "At Nb5, a coarser mesh of k-points changes the gradient by 16%.", "At Nb6, a coarser mesh of k-points changes the gradient by 6%.", "By Löwdin's projections, Nb1's d orbitals hold 4.37 electrons, and dxy + dx²−y² − (dxz + dyz)/2 − dz² is +0.01, with z along the axis of Vzz; Nb2's d orbitals hold 4.35 electrons, and dxy + dx²−y² − (dxz + dyz)/2 − dz² is +0.02, with z along the axis of Vzz; Nb4's d orbitals hold 4.34 electrons, and dxy + dx²−y² − (dxz + dyz)/2 − dz² is −0.05, with z along the axis of Vzz. These counts move charge from anions to cations, so they compare only between sites with like neighbours, and to about 0.03 electron. A positive imbalance makes Vzz more positive, but uneven p orbitals, which aren't counted, often outweigh it.", "At Ti and Cr, a coarser mesh of k-points may change the gradient by up to a quarter, or by 0.04 × 10²¹ V/m² where it is small.", "Where the asymmetry is near 1, Vzz's sign and axis say little."]}, "run_times": {"this_property": ["r²SCAN single point with electric field gradients, 2 runs (16 atoms, spin-polarised): 51 s (360 k-points) and 2.1 min (847 k-points) on 16 vCPUs (AMD EPYC).", "r²SCAN single point (16 atoms, 800 k-points, spin-polarised): 2.3 min on 16 vCPUs (AMD EPYC).", "Together these used 83 vCPU-minutes."]}}